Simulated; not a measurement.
{"formula": "CdSe", "space_group": "F-43m", "property": "the elastic constants, and the bulk, shear and Young's moduli", "method": {"name": "small strains, starting from the crystal as relaxed in vdW-DF-cx", "program": "VASP 6.6.1", "run_in": "vdW-DF-cx", "as_run": ["VASP strained the relaxed crystal, in vdW-DF-cx."], "in_general": "The cell is strained slightly along each independent direction, its atoms are relaxed, and the elastic constants are read from the stresses, in the ground state's own method and magnetic order. The moduli are Hill's means for a dense polycrystal at 0 K. They say how a perfect crystal gives at first, and nothing of when it yields or breaks. Our DFT code, VASP or ABINIT gives the forces and stresses, and our own scripts fit the constants to them. Outside our DFT code they also relax the atoms, and they correct VASP's stress for its cutoff."}, "notes": ["VASP strained the relaxed crystal, in vdW-DF-cx."], "structure": {"cell": {"a": 6.105}, "sites": [["Cd", "4a", 0, 0, 0], ["Se", "4c", 0.25, 0.25, 0.25]], "relaxed_in": "vdW-DF-cx", "starting_structure": "a calculated one from the Materials Project"}, "values": {"bulk_modulus_in_GPa": 51, "shear_modulus_in_GPa": 14, "Young's_modulus_in_GPa": 38}, "notes_on_the_results": {"notes": ["Elastic constants in GPa (atoms relaxed under strains of about 1%): C₁₁ = 60.8, C₁₂ = 45.6, C₄₄ = 20.3.", "A polycrystal, by Hill's mean: bulk modulus 50.7 GPa, shear modulus 13.7 GPa, Young's modulus 37.7 GPa, Poisson's ratio 0.38."]}, "run_times": {"this_calculation": ["The learned potential PET-OMat, finite-difference Hessian to precondition DFT's relaxation, 2 runs (2 atoms): 8 to 10 s each on 4 vCPUs (Intel Xeon).", "VASP, vdW-DF-cx relaxation in a fixed cell for the elastic constants, 2 runs (2 atoms, 19×19×19 k-mesh, 3 steps): 3.6 to 4.0 min each on 16 vCPUs (Intel Xeon).", "Together these used 2.0 vCPU-hours."]}}